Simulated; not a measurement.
{"formula": "Fe4Pt5", "space_group": "I4/mmm", "property": "orbital make-up of the electronic states", "method": {"name": "r²SCAN, with Löwdin's projections of the states", "program": "our DFT code", "known_error": "In our tests on 61 crystals, our DFT code and VASP agreed within 0.05 eV on a centre and 1 point on a share nine times in ten, but another choice of orbitals often changes a share by 10 to 60% of itself, and typically moves a centre by 0.1 eV, or by 0.3 for an early metal's d and 0.7 for a metal's p."}, "notes": ["Our DFT code projects the states on free atoms' orbitals, made orthogonal by Löwdin's method, and our own script averages over energy, so counts and shares are approximate.", "A shell's centre is the mean energy of the middle 80% of its filled states, over all its element's atoms, and its marks are the means around their 10% and 90% points. Its count includes its share of the bonds, so a formally empty shell has one too.", "Energies are from the Fermi level, and states are counted down to −12 eV. A shell may have gaps between its marks, so its centre is a mean and needn't be a level. Weight in a distant band can pull a mark far out, and the centre too.", "Densities of states are of both spins, and are converged to about 5%, except beside narrow peaks and in dips. Those at the Fermi level are averaged over about 0.1 eV, so beside a steep edge they take in its tail.", "The rest of the states lies in shells that aren't named, such as most elements' outer s, or in no orbital, as between the atoms. Most metals' empty p shells aren't projected on, so their neighbours' counts and shares take in part of that weight.", "These states are calculated without spin–orbit coupling, which would split Pt 5d.", "The remaining notes are on the crystal's structure and ground state.", "r²SCAN puts the magnetic metals Cr, Fe and Co too low in energy beside many of their compounds, so one that has been made can seem unstable, most of all where that element is among its competing phases.", "r²SCAN can give a metal moments that are too large, or that the real one lacks, and can choose the wrong order."], "caution": "The crystal's structure or ground state is in some doubt; see the notes after the results.", "structure": {"cell": {"a": 8.023, "c": 3.973}, "sites": [["Fe", "8i", 0.3349, 0, 0], ["Pt", "2a", 0, 0, 0], ["Pt", "8h", 0.3295, 0.3295, 0]], "relaxed_in": "r²SCAN", "starting_structure": "a calculated one from the Alexandria database"}, "values": {"filled_shells": {"Fe 3d": {"electrons_per_atom": 6.5, "centre_eV": -3.63, "lower_mark_eV": -5.7, "upper_mark_eV": -1.2}, "Pt 5d": {"electrons_per_atom": 9.0, "centre_eV": -3.8, "lower_mark_eV": -6.3, "upper_mark_eV": -1.3}}, "states_at_the_fermi_level_per_eV_per_atom": 0.77, "mean_states_per_eV_per_atom_in_ranges_from_the_fermi_level": {"−1.5 to 0 eV": 0.77, "−0.3 to 0 eV": 0.62, "0 to 0.3 eV": 1.04, "0 to 1.5 eV": 0.94}, "shares_at_the_fermi_level_percent": {"Fe 3d": 62, "Pt 5d": 25, "the rest": 13}, "states_at_the_fermi_level_per_eV_per_atom_of_its_element": {"Fe 3d": 1.07, "Pt 5d": 0.35}}, "ground_state": {"method": "r²SCAN", "program": "our DFT code", "energy_above_hull_meV_per_atom": 82, "magnetic_order": "ferromagnetic", "kind_of_order_is_decided_in_this_method": false}, "notes_on_the_results": {"notes": ["Within 1.5 eV of the Fermi level the density of states, per eV and atom and averaged over about 0.1 eV, is highest (1.41) at −1.35 eV. Within 1.5 eV of the Fermi level it is lowest (0.36) at −0.65 eV.", "The remaining notes are on the crystal's structure and ground state.", "The magnetic order is undecided, since the lowest states are too close to rank with confidence."]}, "run_times": {"this_property": ["Our DFT code, r²SCAN single point with density of states (9 atoms, 10×10×10 k-mesh, 18×18×18 k-mesh for the density of states, spin-polarised): 74 s on 16 vCPUs (AMD EPYC)."]}}